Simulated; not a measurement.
{"formula": "Ga2O3", "space_group": "C2/m", "property": "point defect", "of": {"defect": "Mo on Ga's site", "site": ["Ga", "4i", 0.0905, 0, 0.2948]}, "method": {"name": "HSE06 supercell at one k-point, with the atoms relaxed from where r²SCAN left them after a search in PBEsol, and corrected for its size, with r²SCAN's changes of energy in a larger supercell of 160 atoms", "program": "VASP 6.6.1, with our DFT code for the band gap and the permittivities, and pydefect 0.10.1 for the correction", "known_error": "Twelve levels of V to Ni in five semiconductors, none an oxide or halide, lay 0.2 eV too near the valence band on average and up to 0.75; those tests had no larger supercell, no relaxation in the hybrid and no 4d or 5d guest. This method failed a later check on impurities of many sorts, though it would have passed without the cases in Ge. It missed 11 of 52 measured levels, and we allowed at most a fifth. With each missed one put at a band edge, it was off by 17% of the gap on average, and a guess of mid-gap by 24%. That leaves out 54 more, which it hadn't settled or hadn't been run for. Of the 33 in hosts other than Ge it missed 2, and was off by 9%, against that guess's 24%."}, "notes": ["Where Mo has a partly filled d or f shell, its levels are less sure, since its starting structures and spins come from semilocal functionals, and a hybrid too can misplace such a shell.", "Each charge's spin was chosen at a k-point that splits degenerate levels, and in PBEsol unless another came close there, so a higher one may be the true one. Only the nearest neighbours are listed, so longer bonds may be left out. An element's sites are numbered in the order in which the structure lists them.", "The remaining notes are on the crystal's structure and ground state.", "The gap in r²SCAN is typically 20 to 30% too narrow, by our tests."], "caution": "Some of these results are doubtful; see the notes after them.", "structure": {"cell": {"a": 12.255, "b": 3.039, "c": 5.808, "beta": 103.81}, "sites": [["Ga", "4i", 0.0905, 0, 0.2948], ["Ga", "4i", 0.3413, 0, 0.1855], ["O", "4i", 0.1642, 0, 0.6092], ["O", "4i", 0.1733, 0, 0.0635], ["O", "4i", 0.4963, 0, 0.7562]], "relaxed_in": "r²SCAN", "starting_structure": "a measured one from the Crystallography Open Database"}, "values": {"host_band_gap_eV": 4.21, "stable_charges": [3, 2, 1, 0], "further_charges_may_be_stable": true, "transition_levels": [{"charges": "+3/+2", "above_valence_band_eV": 1.72, "below_conduction_band_eV": 2.49}, {"charges": "+2/+1", "above_valence_band_eV": 2.65, "below_conduction_band_eV": 1.56}, {"charges": "+1/0", "above_valence_band_eV": null, "below_conduction_band_eV": null}], "capture_of_a_carrier": {"charge_before": 3, "captures": "electron", "zero_phonon_line_eV": 2.49, "relaxation_energy_eV": 1.13, "mean_phonon_energy_meV": 89, "huang_rhys_factor": 12.7, "classical_barrier_to_nonradiative_capture_eV": 0.41, "emission_peak_if_radiative_eV": 1.35, "emission_width_at_300_K_eV": 0.77}}, "ground_state": {"method": "r²SCAN", "program": "our DFT code", "energy_above_hull_meV_per_atom": 0, "magnetic_order": "none"}, "notes_on_the_results": {"notes": ["Charges from +3 to −1 were calculated, in a supercell of 80 atoms whose images lie 9.5 Å apart. There, at one mean-value k-point, away from Γ, VASP relaxed 56 defect structures with PBEsol, and then, with r²SCAN, the best at each charge that the defect held. A relaxation stops, often at its first step in the second functional, once it is predicted to gain under 4 meV more in the first or 8 meV in the second, and that gain is counted. One that runs out of steps may have up to 50 meV left. The size correction (after Kumagai and Oba) uses a static permittivity of 10.0 to 12.4 by axis. Each of two sites of Ga had its own search through the charges. The numbers here are for the site Ga1, on which the defect costs least in PBEsol at a charge of +3.", "VASP then relaxed the perfect cell and four of the defect's structures in HSE06, on the same lattice. The perfect cell's atoms moved by up to 0.01 Å, which gained 0.03 eV, and the defect's structures were given the same moves beforehand. The valence-band top is the perfect cell's highest level, moved by r²SCAN's step from its k-point to the true top. The gap of 4.21 eV is HSE06's by our DFT code on r²SCAN's structure, plus the 0.03 eV by which relaxing widened it at the cell's k-point.", "With r²SCAN, VASP also relaxed the states that are stable or nearly so in a larger supercell, of 160 atoms whose images lie 12.2 Å apart, and corrected them likewise. That changed their energies by +0.10 eV at +3, +0.03 eV at +2, 0.00 eV at +1 and +0.01 eV at 0. HSE06 wasn't run in that cell, and its energies at those charges are given the same changes.", "As the Fermi level rises through the gap, the defect's charge goes from +3 to +2, then +1, then 0. (+3/+2) lies 1.72 eV above the valence-band top and 2.49 eV below the conduction-band bottom. (+2/+1) lies 2.65 eV above the valence-band top and 1.56 eV below the conduction-band bottom. (+1/0) isn't settled: at a charge of 0, a further electron may well be held like the one before it, but this method can't show by how much. It isn't known whether the defect can turn negative.", "Counting from the valence-band top, the study from r²SCAN's energies, in HSE06's gap of 4.18 eV on r²SCAN's structure, has (+3/+2) at 1.76 eV; (+2/+1) at 2.76 eV; (+1/0) not settled.", "At a charge of +3, it has 4 O at 1.74 to 1.76 Å, where Ga had 4 O at 1.83 to 1.86 Å. At a charge of +2, with one unpaired electron and 88% of the atoms' spin on one Mo, it has 4 O at 1.79 to 1.84 Å, where Ga had 4 O at 1.83 to 1.86 Å. At a charge of +1, with two unpaired electrons and 88% of the atoms' spin on one Mo, it has 4 O at 1.85 to 1.93 Å, where Ga had 4 O at 1.83 to 1.86 Å, and lies 0.3 Å off the site.", "The defect's own relaxation in HSE06 gained 0.05 eV at +3, 0.06 eV at +2, 0.02 eV at +1 and 0.03 eV at 0.", "At a charge of +3 the defect can capture an electron from the conduction-band bottom, which frees 2.49 eV. The atoms then move, by 3.2 amu^½ Å in mass-weighted distance, and give 1.13 eV to phonons, so the emission peaks at 1.35 eV. Of that relaxation, 0.27 eV is the correction for the cell's size, mostly for the ions' polarisation beyond it. The motion and its forces are only those within the cell. By the forces that set off that motion, the phonons' mean energy is 89 meV, and so the Huang–Rhys factor is 13. That makes the band 0.75 eV wide at half its height in the cold, and 0.77 eV at 300 K. The two states' parabolas cross 0.41 eV up, which is the classical barrier to capture without light. Any error in HSE06's gap passes into these energies. Stiff modes rule the phonons' mean energy, so the Huang–Rhys factor is a lower bound. This isn't the light of a transition within Mo's own d or f shells, which wasn't calculated. In our one test, HSE06 put the emission of C in GaN 0.6 eV too low.", "The levels on the other site are only for information, and are from r²SCAN's energies in the first supercell, counted from HSE06's valence-band top. On Ga2 it costs 0.28 eV less in mid-gap, and has (+3/+2) at 1.27 eV; (+2/+1) at 2.26 eV; (+1/0) at 3.25 eV.", "These further numbers aren't settled. By HSE06's own states, at +3, +2, +1 and 0, (+1/0) lies 0.00 eV inside the conduction band.", "HSE06 often makes so wide a gap too narrow, by a few tenths of an eV or, in the widest, by over 2 eV, so levels may lie further from one edge or both than is given, and one just inside the true gap may be missed.", "The functionals r²SCAN, HSE06 and DD-RSH-CAM agree that this defect can turn positive (a donor level), and that it is stable at a charge of +3, +2, +1 and 0. A level counts here however deep it is, and needn't dope the crystal. Further charges may be stable in r²SCAN and HSE06. Of the levels that can be compared, (+2/+1) differs most: r²SCAN, HSE06 and DD-RSH-CAM put it 66%, 63% and 59% of the way up their gaps, and differ by 7% of the gap. Levels that aren't settled in r²SCAN or HSE06 are left out of this comparison, and the functionals may differ more on those. These results aren't independent: each hybrid starts from r²SCAN's structures and spins and tries no other charge, and r²SCAN takes HSE06's band edges.", "Across a series of dopants on Ga's site in this crystal, r²SCAN and HSE06 agree on the trend of the levels that both give as values. Among 8 dopants, 25 pairs of those levels have the same charges and lie at least 5% of the gap apart in some functional, and both put 25 of these pairs in the same order. That leaves out any level that one of them doesn't settle, on which they may agree less. On whether a dopant can turn positive, negative, both or neither anywhere in the gap, they agree for 9 of the 10 whose stable charges both give. DD-RSH-CAM has too few of those levels to be compared."]}, "run_times": {"this_property": ["Our DFT code, r²SCAN single point (10 atoms, 96 k-points): 14 s on 4 vCPUs (Intel Xeon).", "Our DFT code, HSE06 single point with band energies (10 atoms, 72 k-points, bands at 5 k-points): 32 s on 16 vCPUs (Intel Xeon).", "Our DFT code, r²SCAN single point with band energies (10 atoms, 200 k-points, bands at 4 k-points): 5 s on 4 vCPUs (Intel Xeon).", "Our DFT code, r²SCAN DFPT Γ-point phonons, permittivity and Born charges with their ground state (10 atoms, 96 k-points, further k-points of its own for the field's response): 20 s on 16 vCPUs (Intel Xeon).", "pydefect, finite-size charge corrections, 67 runs: 1 to 3 s each on 4 vCPUs (AMD EPYC), summing to 2.2 min.", "Its runs, timed or not, include those on the perfect crystal, and the semilocal search for the defect's structures."]}}